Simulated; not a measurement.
{"material": "amorphous As₁₅Ge₁₂Se₆₃Te₁₀", "nominal_atomic_percent": {"As": 15.0, "Ge": 12.0, "Se": 63.0, "Te": 10.0}, "how_its_cells_were_made": "A learned potential (a NEP) cooled 6 melts of about 100 atoms (starting temperature 1200 K) at 0.7 K/ps, under 0.3 GPa, and another, PET-MAD, annealed them. VASP, in r²SCAN+rVV10 without spin, then relaxed each glass's atoms and volume at 0 K. The melts were cooled under a load, which was chosen to bring six trial glasses near their measured densities. So fast a quench leaves more disorder than a real glass has, and the composition may really crystallise or unmix.", "cell": "Number 6 of 6. One cell's values scatter about the glass's.", "atoms_in_the_cell": {"As": 16, "Ge": 12, "Se": 64, "Te": 10}, "structure": {"method": "A learned potential's quench, last relaxed in r²SCAN+rVV10 by our DFT code.", "cubic_cell_side_angstrom": 14.718, "positions_angstrom": {"As": [[0.98, 0.78, 14.26], [5.03, 10.84, 9.14], [1.03, 8.76, 8.87], [0.86, 7.71, 2.95], [11.06, 6.69, 13.61], [11.11, 3.86, 5.66], [12.5, 0.42, 12.37], [2.67, 6.84, 6.13], [4.29, 14.28, 7.97], [5.56, 12.76, 4.96], [8.81, 8.08, 2.03], [2.79, 11.18, 0.7], [3.56, 12.54, 12.15], [3.23, 1.65, 4.81], [3.47, 10.33, 11.05], [2.19, 3.57, 10.55]], "Ge": [[1.43, 3.66, 7.15], [7.06, 10.12, 3.97], [10.18, 13.34, 10.34], [12.38, 7.07, 2.24], [7.27, 3.37, 14.64], [7.01, 7.81, 9.71], [8.5, 2.93, 3.35], [11.44, 11.38, 7.67], [10.33, 7.99, 8.66], [11.14, 0.58, 4.35], [5.93, 6.3, 12.93], [4.36, 7.57, 0.56]], "Se": [[14.45, 11.73, 5.66], [11.23, 4.41, 8.02], [12.29, 14.4, 10.08], [6.11, 0.6, 6.73], [11.93, 1.67, 6.3], [9.14, 7.07, 10.5], [13.63, 1.51, 0.52], [1.52, 10.92, 9.77], [5.19, 6.67, 10.71], [13.58, 12.5, 7.73], [3.97, 5.59, 14.04], [8.67, 3.73, 5.58], [10.95, 8.95, 14.67], [3.14, 1.43, 11.2], [3.13, 1.88, 2.4], [6.85, 13.38, 13.83], [3.81, 3.82, 7.44], [2.46, 8.88, 14.71], [7.09, 10.11, 10.19], [11.78, 9.75, 9.38], [5.33, 11.55, 13.45], [0.55, 4.03, 12.32], [0.6, 5.88, 6.89], [0.15, 0.37, 12.02], [1.76, 8.74, 4.96], [8.6, 0.14, 11.2], [12.41, 6.98, 11.68], [3.24, 8.13, 8.07], [5.68, 13.1, 9.62], [12.12, 6.57, 7.97], [0.95, 2.34, 5.25], [4.97, 11.06, 3.32], [1.62, 3.17, 14.17], [12.6, 5.63, 0.37], [6.41, 8.24, 14.25], [1.59, 12.12, 13.6], [10.73, 2.99, 14.08], [3.63, 12.58, 6.4], [13.9, 6.19, 3.79], [4.34, 3.77, 5.15], [7.71, 4.65, 1.9], [8.92, 10.47, 2.54], [12.66, 13.71, 3.34], [10.43, 7.12, 3.54], [2.3, 5.84, 2.64], [11.06, 10.39, 5.57], [0.49, 2.7, 9.08], [0.99, 11.26, 2.35], [6.79, 1.28, 3.11], [7.78, 4.83, 12.83], [6.96, 7.15, 7.45], [9.28, 13.99, 5.05], [4.41, 6.92, 2.86], [8.85, 8.47, 6.83], [7.09, 7.76, 3.8], [10.69, 2.27, 2.72], [12.88, 9.2, 1.27], [5.22, 2.24, 14.36], [10.05, 11.42, 11.76], [9.56, 12.73, 8.15], [11.63, 2.67, 11.96], [1.35, 7.28, 10.78], [8.81, 1.62, 14.35], [7.16, 11.22, 6.05]], "Te": [[1.29, 13.78, 2.74], [6.53, 2.36, 8.56], [5.48, 2.18, 11.72], [8.19, 13.91, 2.76], [14.52, 8.19, 12.52], [9.05, 2.02, 9.56], [3.96, 14.21, 1.98], [13.47, 9.39, 5.47], [12.23, 14.14, 0.87], [9.06, 12.18, 13.99]]}}, "density": {"method": "The volume that VASP's r²SCAN+rVV10 gave after the learned potential's quench.", "known_error": "It was about 4% under the measured density in 32 chalcogenide glasses and films.", "g_per_cm3": 4.38}, "thermal_conductivity": {"method": "Calculated by the harmonic theory of Allen and Feldman, in r²SCAN+rVV10 without spin, by our plane-wave PAW DFT code. That relaxed the cell's atoms again at its volume, to 0.003 eV/Å, and found its force constants by perturbation theory, at 300 eV and Γ. They were interpolated to 4×4×4 wavevectors, with the long-ranged forces of the Born charges. A mode's diffusivity sums its couplings to the others by the heat flux, and we gave that sum's delta function a Gaussian's standard deviation of 0.36 meV, which is four spacings of the lower half of the modes. The modes have Bose–Einstein statistics, and the structure is frozen at every temperature. Anharmonicity, the long free paths of sound waves, any electrons' heat and a film's interfaces are left out.", "known_error": "It usually reads low, and it failed its check on changes. For about 35 chalcogenide glasses and films at room temperature, it gave a median of about 0.75 of the measured value, and 0.6 to 1.15 for eight in ten. Most bulk selenides read about 0.7, as did Ge₂Sb₂Te₅, the best-measured film, while one laboratory's films and two Te-rich glasses mostly read high. It followed the changes among bulk Ge–Ga–Se glasses, but among like tellurides it did worse than assuming none. Other temperatures are unchecked, and many such glasses soften or crystallise below 600 K.", "at_300_k_w_per_m_k": 0.123, "along_x_y_and_z_at_300_k_w_per_m_k": [0.124, 0.101, 0.144], "by_temperature_w_per_m_k": {"100 K": 0.113, "150 K": 0.119, "200 K": 0.121, "250 K": 0.122, "300 K": 0.123, "400 K": 0.124, "500 K": 0.124, "600 K": 0.125}}, "dielectric_response": {"method": "Perturbation theory in r²SCAN+rVV10 by our DFT code, on one shifted k-point, with the ions' part from the harmonic modes at Γ. One soft mode can dominate that part in a cell.", "known_error": "These weren't checked against measurements, and defect levels in a quenched cell's gap can inflate them. In 99 chalcogenide cells the electronic constant was a median 6% above that of a method in VASP, and the static one 9%.", "electronic_dielectric_constant": 7.18, "static_dielectric_constant": 9.41, "mean_born_charges_e": {"As": 1.51, "Ge": 2.47, "Se": -0.95, "Te": 0.68}}, "run_times": ["r²SCAN+rVV10 relaxation, perturbation theory with a field and Allen–Feldman sums in our DFT code (102 atoms): 2,790 s on 16 vCPUs (AMD EPYC)."]}